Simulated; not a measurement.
{"material": "A free film of wurtzite (P6₃mc) AlN with (0001) faces, 3 layers of cations thick, in a 2×2 cell, at its crystal's own lattice, with 1 × (N³⁻ added on the polarisation's positive face and N³⁻ taken off on its negative one) in the cell", "series": ["A free film of wurtzite (P6₃mc) AlN with (0001) faces, in a 2×2 cell, at its crystal's own lattice, with 1 × (N³⁻ added on the polarisation's positive face and N³⁻ taken off on its negative one) in the cell. What changes is the thickness.", "A free film of a compound in the phase wurtzite (P6₃mc) with (0001) faces, 3 layers of cations thick, in a 2×2 cell, at its crystal's own lattice, with 1 × (N³⁻ added on the polarisation's positive face and N³⁻ taken off on its negative one) in the cell. What changes is the compound.", "A free film of wurtzite (P6₃mc) AlN with (0001) faces, 3 layers of cations thick, in a 2×2 cell, at its crystal's own lattice. What changes is what cancels the polarisation's bound charge."], "method": "Plane-wave PAW DFT in VASP 6.6.1, with static nuclei and a 600 eV cutoff, on a neutral periodic film of Al12N12 with 14 Å of vacuum and a dipole correction. It was cut from the crystal's r²SCAN+rVV10 structure (indexed on a cell of 3.102, 3.102 and 4.970 Å at 90.0°, 90.0° and 120.0°), with a face of 6.203 × 6.203 Å at 60.0°. Energies are on a 3×3 k-mesh. There is no vibrational energy, substrate or electrode. The learned potential PET-MAD, with an electrostatic term of ours, relaxed 738 arrangements of a face on 1 cut of the crystal, with the inside held, and then 20 whole films. With its steps, r²SCAN+rVV10 relaxed 1 structure. No larger cell was searched, and no other phase unless the film fell into it. Its cations were cut only as they can be in the face's smallest cell. Every atom was free, with no symmetry. The other functionals' values are single points on that structure and on its crystal's. By our own marks, a film keeps its phase if at most a twentieth of its middle layers' bonds break, as few are new, and as vectors they lie within 0.28 Å of the crystal's on average. A bond that moves by over 1.2 Å counts as broken.", "known_errors": ["We have no measured energy for this sort of ending.", "The crystals' ionisation energies in HSE06, one-shot or self-consistent, against 9 from photoemission on oxides and GaN: 7% off on average (our mark is 10%), and 3 are too large in size; the changes between them are 71% off (mark 50%), and 24 of 27 go the right way. This missed our marks.", "A search with twice the effort, from another seed, found a lower form, by over 0.02 J/m², in 3 of 34 films with an ending or moved ions that keep their phase. The largest gain was 0.09 J/m², or 8% of their mean surface energy.", "The records give the forms so found, but a film with no such start may have missed as much.", "In PBEsol, Quantum ESPRESSO's energies for each area differ from VASP's by 1.1% on average, in 82 of our bare films.", "On average over the 39 of our bare AlN films that had both, one-shot HSE06 differs from self-consistent HSE06 by 0.2% in the energy for each area, +0.12 eV (+1.9%) in the ionisation energy and +0.01 eV (+0.3%) in the gap."], "doubts": ["Some of these results are doubtful; see the notes after them."], "thickness_at_the_crystal's_density_nm": 0.75, "r²SCAN+rVV10_phase": "Of the 32 bonds that its middle has as cut, it has broken 0, and it has made 0 new. As vectors they lie 0.23 Å from the crystal's. The coordination there is 3.9. So it keeps its phase.", "energies": {"about": "The film's energy over that of its crystal, for the area of its two faces, so it's their mean.", "surface_energy_J_per_m2": {"r²SCAN+rVV10": 3.581, "r²SCAN": 3.389, "PBEsol": 3.196, "LDA": 3.344, "spread_as_percent_of_the_main_value": 11}, "the_compound's_usual_phase": "wurtzite (P6₃mc)", "the_film's_energy_over_that_phase's_crystal_meV_per_cation": {"r²SCAN+rVV10": 1241.4, "r²SCAN": 1174.9, "PBEsol": 1107.9, "LDA": 1159.5}, "energy_of_the_change_from_the_bare_film_eV": {"for": "each pair of charges", "r²SCAN+rVV10": 6.361, "r²SCAN": 6.308, "PBEsol": 5.629, "LDA": 6.167, "methods_agree_on_the_sign": "yes"}}, "r²SCAN+rVV10_stress": {"about": "The film's stress beyond its crystal's, as the mean of its two faces. It's positive where a face would shrink, and x is along the cell's first axis.", "surface_stress_N_per_m": {"xx": -0.72, "yy": -0.72, "xy": 0.0}}, "r²SCAN+rVV10_polarisation": {"the_crystal's_bound_charge_by_formal_charges": "2.84 e on each face of the cell (136 μC/cm²), positive on the top", "opposite_charge_of_the_moved_ions_e": 3, "cations'_mean_shift_against_the_anions_along_x_y_and_the_normal_A": {"in_the_crystal": [0.0, 0.0, 0.588], "in_the_film's_middle": [-0.002, -0.001, 0.555]}, "about_that_shift": "The film's is only rough, and can be about 0.1 Å off. It's taken from the anions that are bonded to its middle cations, so it weighs them unevenly and takes in the next layers too."}, "levels_eV": {"the_top's_vacuum_over_the_bottom's": {"r²SCAN+rVV10": -0.14, "r²SCAN": -0.14, "PBEsol": -0.19, "LDA": -0.18}, "a_triplet's_energy_over_this_state_in_r²SCAN+rVV10": "about 0.5. "}, "r²SCAN+rVV10_structure": {"about": "Coordinations are Hoppe's effective ones, with their weighted bond lengths. An anion's charge is Bader's, with its hydrogens'. A face's anions are those down to 1.2 Å under its outer layer of cations.", "space_group_within_0.05_A": "Cm", "its_cut_leaves_two_like_faces": false, "the_crystal": {"coordination": 4.0, "bond_A": 1.888, "bader_charge_e": 2.42, "anions": ["8 N on 4 cations at 1.89 Å, -2.42 e"]}, "layers_of_cations_from_the_top": {"coordination": [3.7, 3.9, 3.1], "bond_A": [1.898, 1.884, 1.818], "bader_charge_e": [2.37, 2.41, 2.28]}, "spacings_between_them_A": [2.473, 2.45], "their_changes_from_the_crystal's_percent": [-0.5, -1.4], "each_face's_anions_and_any_foreign_ones_inside": {"top": ["1 N on 3 cations at 1.91 Å, -2.08 e", "4 N on 4 cations at 1.91 Å, -2.39 e"], "bottom": ["3 N on 3 cations at 1.79 Å, -2.31 e"]}, "cell_A": [[6.203, 0.0, 0.0], [3.102, 5.372, 0.0], [0.0, 0.0, 20.8]], "fractional_positions": {"N": "0.4968 0.5004 0.6628; 0.1654 0.1690 0.5942; 0.6691 0.6727 0.5720; 0.1636 0.6728 0.5693; 0.6692 0.1672 0.5693; 0.3251 0.3287 0.4581; 0.3321 0.8407 0.4568; 0.8371 0.3357 0.4568; 0.8280 0.8316 0.4566; 0.1705 0.6648 0.3454; 0.6613 0.1740 0.3454; 0.1678 0.1713 0.3372", "Al": "0.7926 0.3556 0.6114; 0.3520 0.7962 0.6114; 0.3518 0.3554 0.6098; 0.8344 0.8380 0.5773; 0.1665 0.1700 0.4942; 0.6614 0.6650 0.4828; 0.1728 0.6597 0.4787; 0.6561 0.1763 0.4787; 0.2902 0.8631 0.3667; 0.8595 0.2938 0.3667; 0.8520 0.8556 0.3664; 0.3291 0.3327 0.3635"}}, "notes_on_the_results": {"doubts": ["The gap of the film is closed in r²SCAN+rVV10, so electrons may have moved between its faces or into empty states. Its k-mesh is then too coarse, so its energies and the vacuum's step are unsure, and no band edge is given.", "Its polar shift is only rough, and can be off by up to 40% of the crystal's. It's taken from its middle cations' bonded anions alone, as the film is too thin or too rearranged for their whole cages.", "The bare film leaves this phase, so the energy of the change from it includes that, and is only rough. "]}, "run_times": ["a crystal's r²SCAN+rVV10 relaxation in VASP, with steps from PET-MAD, 4 runs (2 to 4 atoms): 84 to 162 s each on 8 vCPUs (AMD EPYC).", "a search of the faces with the learned potential PET-MAD, 5 runs (6 to 24 atoms): 54 to 189 s each on 16 vCPUs (AMD EPYC, Intel Xeon).", "a film's r²SCAN+rVV10 relaxation in VASP, with steps from PET-MAD (24 atoms): 542 s on 16 vCPUs (AMD EPYC).", "relaxations with the learned potential PET-MAD, 2 runs (6 to 24 atoms): 27 to 28 s each on 8 vCPUs (AMD EPYC, Intel Xeon).", "a film's single points in VASP, in r²SCAN+rVV10, r²SCAN, PBEsol and the LDA, with Bader's charges by critic2 (24 atoms): 2,316 s on 16 vCPUs (AMD EPYC).", "a film's r²SCAN+rVV10 single point in VASP, as a triplet (24 atoms): 334 s on 16 vCPUs (AMD EPYC).", "a crystal's single points in VASP, in r²SCAN+rVV10, r²SCAN, PBEsol and the LDA, with Bader's charges by critic2, 3 runs (4 to 16 atoms): 78 to 229 s each on 8 vCPUs (AMD EPYC).", "a film's r²SCAN+rVV10 relaxation in VASP, with steps from PET-MAD, 4 runs (6 atoms): 191 to 1,910 s each on 8 vCPUs (AMD EPYC, Intel Xeon).", "a film's single points in VASP, in r²SCAN+rVV10, r²SCAN, PBEsol and the LDA, with Bader's charges by critic2 (6 atoms): 206 s on 8 vCPUs (AMD EPYC).", "a film's one-shot HSE06 single point in VASP, after one in r²SCAN+rVV10 (6 atoms): 67 s on 8 vCPUs (Intel Xeon).", "a film's HSE06 single point in VASP, after one in r²SCAN+rVV10 (6 atoms): 153 s on 8 vCPUs (AMD EPYC).", "a crystal's one-shot HSE06 single point in VASP, after one in r²SCAN+rVV10, 3 runs (4 to 16 atoms): 40 to 93 s each on 8 vCPUs (AMD EPYC).", "a crystal's HSE06 single point in VASP, after one in r²SCAN+rVV10 (4 atoms): 76 s on 16 vCPUs (Intel Xeon).", "a crystal's r²SCAN+rVV10 relaxation in VASP, with steps from PET-MAD (8 atoms): 309 s on 16 vCPUs (AMD EPYC)."]}